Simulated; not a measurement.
{"formula": "BiSeCl", "space_group": "Pnma", "property": "phonon spectrum", "method": {"name": "harmonic phonons by finite displacements in r²SCAN+rVV10", "program": "The DFT code for the forces and phonopy 4.13 for the interpolation, with our own scripts for the force constants and sums", "known_error": "In our tests of r²SCAN on insulators without moments, the highest optical frequency at Γ, without any longitudinal shift, was typically 1.3% from the measured one (91 crystals) and the entropy at 298 K 1.2% (62), with nine in ten within about 6 and 4%, but one soft polar mode was 30% too low."}, "notes": ["The force constants are from frozen waves at 8 distinct wavevectors, on a superlattice that is at least 8 Å across.", "The LO–TO splitting is from Born charges and ε∞ found by perturbation theory with r²SCAN.", "The optical frequencies at Γ are without the shift of the longitudinal modes.", "The sums over the modes are given whether or not the crystal survives to each temperature, and leave out anharmonicity and thermal expansion.", "On a superlattice under 10 Å across the displacements at 0 K may be off by 5% or more.", "An instability between the calculated wavevectors could be missed, as could a weak one to a uniform strain.", "The Debye temperature is that of a Debye spectrum with the same mean frequency, and can lie far from the usual one, which rests on the sound waves.", "The dispersion's lines are in the reciprocal axes of the conventional cell, and run from Γ up to the wave that doubles the primitive cell. A point with * is interpolated, which is least sure for the lowest branches, and can make a real mode imaginary. At ζ = 0 the longitudinal modes have their shift for that direction. On a superlattice under 10 Å across, a low mode with * can be off by half or more, as one was in our test of HfVGe. Here the interpolation may well make the lowest modes too soft.", "Wavevectors q are in the reciprocal axes of the conventional cell.", "The vibrations are calculated without spin–orbit coupling, which can shift them with such heavy atoms.", "The remaining notes are on the crystal's structure and ground state.", "Without spin–orbit coupling, the gap in r²SCAN+rVV10 of a compound of Pb, Bi or Po can be far wider than the real one, as it is in PbTe and Bi₂Te₃.", "With spin–orbit coupling a gap in r²SCAN+rVV10 is usually too narrow, so it needn't be nearer the real one than the gap without."], "caution": "Some of these results are doubtful; see the notes after them.", "values": {"has_imaginary_modes": false, "highest_frequency_cm-1": 219, "optical_frequencies_at_gamma_cm-1": [28, 30, 43, 45, 48, 56, 65, 75, 77, 90, 96, 109, 115, 122, 135, 136, 140, 143, 147, 163, 166, 172, 172, 174, 175, 175, 177, 183, 185, 188, 188, 198, 216], "highest_longitudinal_frequency_at_gamma_cm-1": 219, "frequencies_at_zone_boundary_cm-1": {"q = (0, 0, 1/2)": [21, 21, 21, 21, 38, 38, 46, 46, 60, 60, 83, 83, 86, 86, 113, 113, 125, 125, 142, 142, 158, 158, 164, 164, 173, 173, 173, 173, 181, 181, 184, 184, 193, 193, 213, 213], "q = (1/2, 0, 1/2)": [24, 24, 26, 26, 46, 46, 46, 46, 50, 50, 87, 87, 103, 103, 104, 104, 138, 138, 143, 143, 154, 154, 158, 158, 163, 163, 176, 176, 177, 177, 184, 184, 201, 201, 204, 204], "q = (1/2, 0, 0)": [25, 25, 26, 26, 30, 30, 46, 46, 57, 57, 84, 84, 99, 99, 102, 102, 138, 138, 151, 151, 154, 154, 156, 156, 169, 169, 177, 177, 177, 177, 189, 189, 191, 191, 207, 207], "q = (0, 1/2, 1/2)": [38, 38, 40, 40, 53, 53, 55, 55, 73, 73, 82, 82, 96, 96, 102, 102, 136, 136, 140, 140, 153, 153, 158, 158, 158, 158, 161, 161, 174, 174, 184, 184, 189, 189, 195, 195], "q = (0, 1/2, 0)": [38, 38, 41, 41, 51, 51, 58, 58, 73, 73, 84, 84, 99, 99, 101, 101, 127, 127, 139, 139, 154, 154, 154, 154, 159, 159, 161, 161, 174, 174, 186, 186, 188, 188, 196, 196], "q = (1/2, 1/2, 0)": [41, 41, 41, 41, 53, 53, 53, 53, 86, 86, 86, 86, 118, 118, 118, 118, 121, 121, 121, 121, 152, 152, 152, 152, 161, 161, 161, 161, 173, 173, 173, 173, 196, 196, 196, 196], "q = (1/2, 1/2, 1/2)": [41, 41, 41, 41, 54, 54, 54, 54, 85, 85, 85, 85, 113, 113, 113, 113, 121, 121, 121, 121, 153, 153, 153, 153, 163, 163, 163, 163, 176, 176, 176, 176, 195, 195, 195, 195]}, "dispersion_cm-1": {"(ζ, 0, 0)": {"ζ = 0": [0, 0, 0, 28, 30, 43, 45, 48, 63, 65, 75, 77, 90, 96, 109, 117, 122, 136, 140, 143, 147, 163, 166, 169, 171, 172, 174, 175, 177, 183, 185, 187, 188, 191, 198, 219], "ζ = 1/4*": [13, 17, 18, 28, 31, 40, 44, 48, 60, 61, 79, 86, 88, 101, 104, 105, 137, 140, 141, 141, 153, 158, 159, 167, 172, 173, 174, 176, 176, 180, 187, 189, 190, 191, 200, 216], "ζ = 1/2": [25, 25, 26, 26, 30, 30, 46, 46, 57, 57, 84, 84, 99, 99, 102, 102, 138, 138, 151, 151, 154, 154, 156, 156, 169, 169, 177, 177, 177, 177, 189, 189, 191, 191, 207, 207]}, "(0, ζ, 0)": {"ζ = 0": [0, 0, 0, 28, 30, 43, 45, 48, 56, 65, 77, 90, 96, 109, 115, 122, 135, 136, 140, 143, 147, 163, 163, 171, 172, 174, 175, 175, 177, 183, 185, 187, 188, 198, 200, 216], "ζ = 1/4*": [31, 34, 37, 38, 40, 56, 62, 66, 79, 79, 81, 83, 102, 107, 116, 120, 137, 140, 141, 146, 146, 147, 154, 155, 157, 157, 160, 168, 179, 180, 185, 186, 190, 195, 199, 200], "ζ = 1/2": [38, 38, 41, 41, 51, 51, 58, 58, 73, 73, 84, 84, 99, 99, 101, 101, 127, 127, 139, 139, 154, 154, 154, 154, 159, 159, 161, 161, 174, 174, 186, 186, 188, 188, 196, 196]}, "(0, 0, ζ)": {"ζ = 0": [0, 0, 0, 28, 33, 43, 45, 48, 56, 65, 75, 77, 90, 96, 111, 115, 122, 135, 136, 140, 143, 163, 166, 171, 172, 174, 175, 175, 177, 181, 185, 185, 188, 198, 210, 216], "ζ = 1/4*": [10, 12, 22, 26, 29, 44, 48, 49, 49, 66, 78, 79, 87, 93, 112, 115, 122, 130, 141, 142, 145, 163, 166, 168, 172, 174, 174, 174, 178, 182, 184, 184, 190, 197, 211, 215], "ζ = 1/2": [21, 21, 21, 21, 38, 38, 46, 46, 60, 60, 83, 83, 86, 86, 113, 113, 125, 125, 142, 142, 158, 158, 164, 164, 173, 173, 173, 173, 181, 181, 184, 184, 193, 193, 213, 213]}}, "density_of_states": {"bin_width_cm-1": 20, "percent_of_modes": [1, 9, 11, 5, 9, 8, 9, 17, 15, 14, 3]}, "mean_frequency_cm-1": 123, "mean_frequency_by_element_cm-1": {"Bi": 75, "Se": 144, "Cl": 149}, "debye_temperature_of_the_mean_frequency_K": 235, "widest_gap_cm-1": 0, "zero_point_energy_meV_per_atom": 22.8, "vibrational_free_energy_meV_per_atom": {"50 K": 21, "100 K": 15, "200 K": -12, "298 K": -51, "600 K": -212, "1000 K": -487}, "vibrational_entropy_J_per_K_mol_atoms": {"50 K": 7.5, "100 K": 17.9, "200 K": 32.7, "298 K": 42.2, "600 K": 59.3, "1000 K": 72.0}, "isochoric_heat_capacity_J_per_K_mol_atoms": {"50 K": 10.9, "100 K": 18.9, "200 K": 23.1, "298 K": 24.1, "600 K": 24.7, "1000 K": 24.9}, "isochoric_specific_heat_at_298_K_J_per_g_K": 0.224, "mean_on_site_force_constant_N_per_m": {"Bi": 97, "Se": 107, "Cl": 49}, "rms_displacement_along_one_axis_at_298_K_Å": null, "rms_displacement_along_one_axis_at_0_K_Å": null, "rms_displacement_by_axis_at_298_K_Å": null}, "structure": {"cell": {"a": 8.21, "b": 4.203, "c": 9.238}, "sites": [["Bi", "4c", 0.1891, 0.25, 0.0913], ["Se", "4c", 0.0291, 0.25, 0.83], ["Cl", "4c", 0.148, 0.25, 0.4324]], "relaxed_in": "r²SCAN+rVV10", "starting_structure": "a calculated one from the Materials Project"}, "ground_state": {"method": "r²SCAN+rVV10", "program": "dft", "energy_above_hull_meV_per_atom": 0, "magnetic_order": "none"}, "notes_on_the_results": {"notes": ["The zone's boundary is listed only where a wave doubles the cell. The softest mode there has 68% of its kinetic energy on Bi and 23% on Se, and moves the atoms mostly along a.", "The spectrum has no gap wider than 6 cm⁻¹.", "In the interpolation, a few waves near zero frequency give 26% of the atoms' mass-weighted mean square displacement when warm.", "Every element moves unusually far, at least in one direction, so the interpolation may have made a sound branch too soft. So the displacements are unsettled and may be far off, and the sums at 50 to 200 K are less sure than the rest."]}, "run_times": {"this_property": ["r²SCAN+rVV10 single point (12 atoms, 96 k-points): 18 s on 4 vCPUs (AMD EPYC).", "r²SCAN+rVV10 single point, 50 runs: from 13 s (12 atoms, 96 k-points) to 42 s (24 atoms, 48 k-points) on 16 vCPUs (AMD EPYC), summing to 20 min.", "r²SCAN DFPT permittivity and Born charges with their ground state (12 atoms, 60 k-points, further k-points of its own for the field's response): 29 s on 16 vCPUs (AMD EPYC).", "phonopy, phonon spectrum and thermal properties from given force constants (12 atoms): 3 s on 4 vCPUs (AMD EPYC).", "phonopy, phonon density of states from given force constants (12 atoms): 2 s on 4 vCPUs (AMD EPYC).", "phonopy, phonon dispersion from given force constants (12 atoms): 3 s on 4 vCPUs (AMD EPYC).", "Together these used 5.5 vCPU-hours."]}}